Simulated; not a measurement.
{"formula": "Ba4YCu3O9", "space_group": "Pm-3n", "property": "plasma frequency and Fermi velocity", "method": {"name": "r²SCAN", "program": "The DFT code and BoltzTraP2 26.3.1", "known_error": "In our tests on 28 metals, its plasma frequencies missed the measured ones by 13% in the median and were mostly too high, most of all in the magnets Fe and FeSn, at 1.7 and 2.6 times the measured."}, "notes": ["BoltzTraP2 interpolated the bands from 55 irreducible k-points. The sums over the Fermi surface are at 300 K, without spin–orbit coupling. The plasma frequency is Drude's, unscreened. All electrons are taken to have one mean free path λ, which isn't calculated. Correlations that make electrons heavier are left out."], "caution": "The crystal's structure or ground state is in some doubt; see the notes after the results.", "values": {"plasma_frequency_eV": 2.84, "rms_fermi_velocity_1e5_m_per_s": 7.08, "resistivity_times_mean_free_path_1e-16_ohm_m2": 43.3}, "structure": {"cell": {"a": 8.067}, "sites": [["Ba", "8e", 0.25, 0.25, 0.25], ["Y", "2a", 0, 0, 0], ["Cu", "6b", 0, 0.5, 0.5], ["O", "6c", 0.25, 0, 0.5], ["O", "12f", 0.2739, 0, 0]], "relaxed_in": "r²SCAN", "starting_structure": "a calculated one from the Materials Project"}, "ground_state": {"method": "r²SCAN", "program": "dft", "energy_above_hull_meV_per_atom": 0, "magnetic_order": "none"}, "notes_on_the_results": {"notes": ["On their own k-mesh, these sums have 0.095 states per eV and atom at the Fermi level.", "The remaining notes are on the crystal's structure and ground state.", "By the formula's charges, there are holes on its Cu or its anions, which r²SCAN may spread too far. So the real crystal may have moments or a gap, as most other salts with such holes do in our calculations."]}, "run_times": {"this_property": ["r²SCAN single point with band energies, 5 runs (34 atoms, 5×5×5 k-mesh): from 15 s (bands at 14 k-points) to 60 s (bands at 320 k-points) on 16 vCPUs, summing to 3.0 min.", "BoltzTraP2, band interpolation and Boltzmann transport, 3 runs (34 atoms, 4 bands): from 3 s (28 irreducible k-points) to 5 s (14 irreducible k-points) on 4 vCPUs (Intel Xeon), summing to 12 s.", "Together these used 50 vCPU-minutes."]}}